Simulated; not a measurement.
{"step": "CH3CHC* + O* → CH2CHC* + OH*", "face": "Co(0001)", "about": "Part of a network of reactions for the thermal atomic layer deposition of Co on itself. The slab was cut from the crystal at rev-vdW-DF2's lattice (a = 2.478, c = 4.003 Å), and is 6.0 Å thick, with its lowest 50% of atoms held. It's a magnet in rev-vdW-DF2, with up to 1.7 μB on an atom, and the learned potentials that proposed its structures take no spin. In rev-vdW-DF2's tests of this slab with Cl, CO and an adatom, a finer k-mesh than the energies' moved an energy of adsorption by up to 0.02 eV (1.2%), a wider cell (where the site was the same) by 0.01 eV (0.7%), and more held layers by 0.02 eV (0.9%), where the percentages are of those energies' mean size. r²SCAN+rVV10 makes the clean slab a stronger magnet than rev-vdW-DF2 does (1.80 μB an atom against 1.67), and can stand apart on it: counted from CH₄ and H₂, it puts a C atom 0.67 eV higher, against at most 0.13 on the pure metals without spin.", "method": "Plane-wave PAW DFT in our DFT code. rev-vdW-DF2 made the structures and vibrations, from starts that learned potentials proposed, and r²SCAN+rVV10, optB88-vdW and RPBE are single points on those structures. optB88-vdW is close kin to rev-vdW-DF2, so their agreement shows little, and RPBE has no dispersion, so it binds large fragments too weakly. A star marks what is adsorbed. Each fragment is alone in its cell on a clean face, where a film that grows is crowded and rough. Energies are electronic, with no zero-point energy unless they say so. The slab is Co64, with its lowest 32 atoms held, in a cell of 0.85 nm² by 22.5 Å, with a dipole correction. Its k-mesh is 2×2 shifted for structures and 3×3 shifted for energies, which are extrapolated from a Gaussian smearing of 0.2 eV. Each energy had a search for lower electronic states. rev-vdW-DF2's also tested for a magnet, and the other methods have spin only where it found one. Wavenumbers are with the slab held still, so by the reduced mass the stretch of a bond to one of its atoms is too low, by up to about half where that atom is much the lighter. Reactants and products are each at their lowest found, and apart, from runs that aren't among those timed here. Atoms count as bonded within 1.22 times the sum of their covalent radii plus 0.1 Å, and hollows of different stacking aren't told apart.", "search": "The learned potential PET-MAD began 18 scans and 40 guesses with the bonds half made, and refined the lowest, which it also tried at 24 other places. Another learned potential climbed from 32 copies of the lowest tops. DFT tried 4 of the lowest paths, and a lower one may exist. Moves between sites and conformers are taken to be faster than the step. One calculator jumped between all these structures, which is the likely cause of any warning on its trajectory's energy.", "known_errors": ["Against 15 barriers of small molecules on Ru, Rh, Ir and NiAl, derived from measurements (three are those of functionals that match molecular beams, one of them RPBE), the mean absolute error was 0.41 eV (46% of the mean size) in rev-vdW-DF2, 0.50 (55%) in r²SCAN+rVV10, 0.35 (39%) in optB88-vdW and 0.16 (18%) in RPBE. On average rev-vdW-DF2 put the 7 from the gas 0.56 eV (77%) too low, the 5 splittings on the surface 0.29 eV (31%) too low and the 3 recombinations 0.28 eV (22%) too high. In rev-vdW-DF2, 29 differences between them of over 0.2 eV (0.87 on average) were 58% off, and 86% had the right sign. So rev-vdW-DF2 missed our pass mark (0.2 eV and 25%, with differences under 50% off and 85% right in sign). RPBE met it. Trends between faces are barely tested. No measured case had a halogen, a precursor or a large ligand, or was on Mo or a silicide.", "A random 162 steps were searched again on PET-MAD alone, about three times as hard and from another seed. In rev-vdW-DF2 its top was over 0.1 eV lower (about 14% of a typical barrier) in 24, and that much higher in 11. Only 10 of the lower ones were converged saddles that lead to the products, and those were at most 0.5 eV lower.", "As a test of the program alone, VASP made r²SCAN+rVV10 single points on the same structures for 1099 steps of smaller fragments without spin. Its barriers differed from our DFT code's by a mean 0.004 eV (0.6% of their mean size), and by at most 0.03."], "outcome": "The top is a saddle that was converged on DFT's forces, with a negative curvature along its mode. DFT relaxations from its two sides gave the structures before and after it. Those could stop at 0.05 eV/Å, so either may be a shelf and no true minimum.", "top_above_the_reactants_eV": {"rev-vdW-DF2": 1.03, "r²SCAN+rVV10": 1.02, "optB88-vdW": 1.06, "RPBE": 1.13, "range": "0.11 eV, 10% of their mean size (0.04 eV without RPBE)"}, "reaction_energy_eV": {"rev-vdW-DF2": 0.25, "r²SCAN+rVV10": -0.04, "optB88-vdW": 0.39, "RPBE": 0.58, "range": "0.62 eV, 197% of their mean size (0.43 eV without RPBE)", "signs": "differ"}, "rates": {"about": "By transition-state theory, at kT/h over the highest in free energy of the top and the two sides, with no tunnelling, diffusion or count of equivalent paths. Where two fragments meet, a constant is per site, and is to be multiplied by both coverages. The adsorbate's atoms vibrate harmonically on a rigid slab, with imaginary modes and those under 50 cm⁻¹ raised to that, which understates the entropy of what is loosely bound.", "°C": [200, 300, 400], "forward": {"rev-vdW-DF2_zero_point_change_to_the_top_eV": -0.15, "rev-vdW-DF2_prefactor_over_the_top_at_300_°C_per_s": "2.7e+12", "log10_rate_constant_per_s": {"rev-vdW-DF2": [3.0, 4.7, 5.9], "r²SCAN+rVV10": [3.1, 4.8, 6.0], "optB88-vdW": [2.6, 4.4, 5.6], "RPBE": [2.0, 3.8, 5.1], "range": [1.1, 1.0, 0.9], "range_without_RPBE": [0.5, 0.4, 0.4]}}, "backward": {"rev-vdW-DF2_zero_point_change_to_the_top_eV": -0.1, "rev-vdW-DF2_prefactor_over_the_top_at_300_°C_per_s": "9.9e+12", "log10_rate_constant_per_s": {"rev-vdW-DF2": [5.8, 7.0, 8.0], "r²SCAN+rVV10": [2.8, 4.6, 5.9], "optB88-vdW": [6.8, 7.9, 8.7], "RPBE": [8.2, 9.1, 9.7], "range": [5.4, 4.5, 3.8], "range_without_RPBE": [4.0, 3.3, 2.8]}}}, "in_rev-vdW-DF2": {"apart": {"CH3CHC*": "C to 3 Co; C to 1 Co", "O*": "O to 3 Co", "CH2CHC*": "C to 3 Co; C to 1 Co; C to 2 Co", "OH*": "O to 3 Co"}, "along_the_path": {"before": {"eV_against_the_top_on_the_structures_mesh": -0.9, "parting_C4–H5_Å": 1.1, "forming_H5–O8_Å": 2.78, "bonded": "C to 3 Co; O to 3 Co"}, "top": {"eV_against_the_top_on_the_structures_mesh": 0.0, "parting_C4–H5_Å": 1.44, "forming_H5–O8_Å": 1.19, "bonded": "C to 3 Co; O to 3 Co"}, "after": {"eV_against_the_top_on_the_structures_mesh": -0.38, "parting_C4–H5_Å": 3.19, "forming_H5–O8_Å": 0.97, "bonded": "C to 3 Co; O to 3 Co"}}, "at_the_top": {"bonds_to_the_slab_Å": {"C1–Co(s)": [1.88, 1.89, 1.9], "O8–Co(s)": [1.91, 1.94, 2.01]}, "own_bonds_Å": {"C1–C2": 1.41, "C2–H3": 1.1, "C2–C4": 1.41, "C4–H6": 1.09, "C4–H7": 1.1, "H5–O8": 1.19}, "bader_charge_e": -1.19, "bader_charges_e": {"C1": -0.55, "C2": -0.03, "H3": 0.05, "C4": -0.14, "H5": 0.43, "H6": 0.04, "H7": 0.04, "O8": -1.03}, "work_function_eV": {"clean": 5.21, "with_it": 4.7}, "d_band_centre_of_the_bonded_atoms_when_clean_eV": -1.39, "moment_of_the_cell_μB": {"clean": 106.89, "with_it": 105.01}, "largest_move_of_a_slab_atom_Å": 0.12, "wavenumbers_cm-1": "1382i 115 181 248 279 325 353 377 446 539 549 632 835 941 983 1126 1165 1188 1244 1370 1450 2987 3009 3092", "structure_Å": "C1 0.00 0.00 1.23; C2 -0.10 0.75 2.43; H3 0.85 1.13 2.84; C4 -1.29 1.09 3.10; H5 -1.85 2.13 2.27; H6 -1.20 1.53 4.09; H7 -2.16 0.43 2.94; O8 -2.32 2.74 1.37; Co(s) -1.22 -0.79 0.04; Co(s) 1.29 -0.77 0.08; Co(s) 0.08 1.44 -0.01; Co(s) -2.49 1.36 0.01; Co(s) -3.69 3.53 0.12; Co(s) -1.16 3.54 0.07"}}, "run_times": ["a search for a fragment's poses with the learned potential PET-MAD (71 atoms): 538 s on 16 vCPUs (Intel Xeon).", "a search for a step's saddles with the learned potential PET-MAD (72 atoms): 1,712 s on 16 vCPUs (Intel Xeon).", "rev-vdW-DF2 search for a saddle and its ends in our DFT code, with the learned potential PET-MAD choosing the steps, 2 runs (72 atoms): 693 to 1,258 s each on 16 vCPUs (AMD EPYC, Intel Xeon).", "rev-vdW-DF2 relaxation of a slab in our DFT code (64 atoms): 82 s on 16 vCPUs (Intel Xeon).", "rev-vdW-DF2 single point on a slab in our DFT code, with a search for lower electronic states, 3 runs (64 to 72 atoms): 138 to 294 s each on 16 vCPUs (AMD EPYC, Intel Xeon).", "r²SCAN+rVV10 single point on a slab in our DFT code, with a search for lower electronic states, 2 runs (64 to 72 atoms): 241 to 948 s each on 16 vCPUs (AMD EPYC, Intel Xeon).", "optB88-vdW single point on a slab in our DFT code, with a search for lower electronic states, 2 runs (64 to 72 atoms): 277 to 331 s each on 16 vCPUs (Intel Xeon).", "RPBE single point on a slab in our DFT code, with a search for lower electronic states, 2 runs (64 to 72 atoms): 124 to 360 s each on 16 vCPUs (AMD EPYC, Intel Xeon).", "searches for saddles and their ends with a learned potential, and not DFT (72 atoms): 13 s on one shared H100.", "rev-vdW-DF2 force constants of an adsorbate by finite differences in our DFT code, 2 runs (72 atoms): 422 to 587 s each on 16 vCPUs (AMD EPYC, Intel Xeon)."]}